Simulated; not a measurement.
{"formula": "HfZrTiNi2Pd2As4", "space_group": "Pm", "property": "electric field gradients and quadrupole couplings", "method": {"name": "r²SCAN", "program": "our DFT code", "known_error": "In our tests on 74 crystals, 83 quadrupole couplings of various elements lay typically 10% from the measured ones, and within 25% four times in five, though small ones can be far off."}, "notes": ["The gradients are for atoms at rest. Vzz is the tensor's principal value of largest size. A coupling is the size of eQVzz/h, for the isotope's tabulated quadrupole moment Q (Stone, IAEA, INDC(NDS)-0833, 2021). A site's number counts its element's sites in the structure's order.", "Spin–orbit coupling is left out, which can move the gradients at and beside Hf. In our tests it moved some heavy elements' by next to nothing, and Bi's in Bi₂Se₃ by over half."], "caution": "Some of these results are doubtful; see the notes after them.", "values": {"sites": {"Hf": {"Vzz_1e21_V_per_m2": -4.74, "asymmetry": 0.12, "isotope": "177Hf", "quadrupole_coupling_size_MHz": 386, "highest_NQR_line_MHz": 82.6}, "Zr": {"Vzz_1e21_V_per_m2": -4.88, "asymmetry": 0.84, "isotope": "91Zr", "quadrupole_coupling_size_MHz": 20.8, "highest_NQR_line_MHz": 5.63}, "Ti": {"Vzz_1e21_V_per_m2": -1.56, "asymmetry": 0.71, "isotope": "49Ti", "quadrupole_coupling_size_MHz": 9.32, "highest_NQR_line_MHz": 1.89}, "Ni1": {"Vzz_1e21_V_per_m2": -1.45, "asymmetry": 0.44, "isotope": "61Ni", "quadrupole_coupling_size_MHz": 5.67, "highest_NQR_line_MHz": 2.93}, "Ni2": {"Vzz_1e21_V_per_m2": 0.92, "asymmetry": 0.06, "isotope": "61Ni", "quadrupole_coupling_size_MHz": 3.61, "highest_NQR_line_MHz": 1.81}, "Pd1": {"Vzz_1e21_V_per_m2": null}, "Pd2": {"Vzz_1e21_V_per_m2": null}, "As1": {"Vzz_1e21_V_per_m2": -15.7, "asymmetry": 0.83, "Vzz_axis": "at 44° to its shortest bond (to Ni)", "isotope": "75As", "quadrupole_coupling_size_MHz": 118, "highest_NQR_line_MHz": 65.5}, "As2": {"Vzz_1e21_V_per_m2": -4.12, "asymmetry": 0.53, "Vzz_axis": "along b", "isotope": "75As", "quadrupole_coupling_size_MHz": 31.0, "highest_NQR_line_MHz": 16.2}, "As3": {"Vzz_1e21_V_per_m2": 4.22, "asymmetry": 0.65, "Vzz_axis": "at 56° to its shortest bond (to Ni)", "isotope": "75As", "quadrupole_coupling_size_MHz": 31.7, "highest_NQR_line_MHz": 16.9}, "As4": {"Vzz_1e21_V_per_m2": 11.5, "asymmetry": 0.32, "Vzz_axis": "towards a neighbouring Ni", "isotope": "75As", "quadrupole_coupling_size_MHz": 86.6, "highest_NQR_line_MHz": 44.0}}}, "structure": {"cell": {"a": 6.389, "b": 3.814, "c": 7.468, "beta": 91.13}, "sites": [["Hf", "1a", 0, 0, 0], ["Zr", "1b", 0.4419, 0.5, 0.4987], ["Ti", "1a", 0.5054, 0, 0.8645], ["Ni", "1a", 0.1136, 0, 0.633], ["Ni", "1b", 0.833, 0.5, 0.7387], ["Pd", "1a", 0.6072, 0, 0.2488], ["Pd", "1b", 0.3167, 0.5, 0.1231], ["As", "1a", 0.1787, 0, 0.3241], ["As", "1a", 0.7406, 0, 0.574], ["As", "1b", 0.2118, 0.5, 0.798], ["As", "1b", 0.7162, 0.5, 0.0411]], "relaxed_in": "r²SCAN", "starting_structure": "a calculated one from the Open Quantum Materials Database"}, "ground_state": {"method": "r²SCAN", "program": "our DFT code", "energy_above_hull_meV_per_atom": 29, "magnetic_order": "none"}, "notes_on_the_results": {"notes": ["In 10²¹ V/m², Vzz comes out as −3.84 (asymmetry 0.28) at Pd1 and +2.65 (asymmetry 0.34) at Pd2. That isn't given as a value, since it's what is left of large parts that cancel, on which our codes have disagreed.", "By Löwdin's projections, As1's p orbital along the axis of Vzz holds 1.37 electrons, and the two across it 1.20 each on average; As3's p orbital along the axis of Vzz holds 1.30 electrons, and the two across it 1.32 each on average; As4's p orbital along the axis of Vzz holds 1.23 electrons, and the two across it 1.33 each on average. These counts move charge from anions to cations, so they compare only between sites with like neighbours, and to about 0.03 electron. In our tests an imbalance of under 0.2 electron followed the gradient poorly.", "The gradient at Ni1 and Ni2 is less sure than the known error says. In our repeats of gradients over 0.3 × 10²¹ V/m² that passed our other checks, our DFT code's and VASP's sizes differed by over a quarter at 17 of 48 sites of Ni and 12 of 44 of Ir, against 4% of all others.", "At Hf, Zr, Ti, Ni1 and Ni2, a coarser mesh of k-points may change the gradient by up to a quarter, or by 0.04 × 10²¹ V/m² where it is small.", "Where the asymmetry is near 1, Vzz's sign and axis say little."]}, "run_times": {"this_property": ["Our DFT code, r²SCAN single point with electric field gradients, 2 runs (11 atoms): 41 s (480 k-points) and 1.7 min (1,008 k-points) on 16 vCPUs (Intel Xeon).", "Our DFT code, r²SCAN single point (11 atoms, 480 k-points): 59 s on 16 vCPUs (Intel Xeon).", "Together these used 53 vCPU-minutes."]}}